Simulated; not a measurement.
{"formula": "KNaMoO2F4", "space_group": "P4/nmm", "property": "relaxed structure and formation energy", "method": {"name": "r²SCAN", "program": "dft", "known_error": "On oxides and halides in our tests, it missed measured formation enthalpies by 0.07 eV per atom and volumes by 1% on average. Its competing phases and elements may have used any of our builds. Put on one zero, their energies agreed within 0.13 meV per atom in nine of ten, but about one magnetic run in fifty ended in another state."}, "notes": ["A learned potential took the relaxation's first steps, and DFT finished it. No distortion of lower symmetry was looked for, except any that an order of spins or orbitals brings, so the crystal may be unstable against one.", "The hull is built from a list of measured and predicted phases of these elements, in the same method. Most of those were relaxed by a learned potential and then loosely by DFT, which in a few left the potential's cell as it was.", "In our tests the cohesive energies of 22 transition metals missed by 0.4 eV per atom on average, and a compound carries its elements' errors in proportion.", "A label such as O1 counts that element's sites, in the structure's order.", "The formation energy is relative to bcc K, bcc Na, bcc Mo, O₂ molecules and F₂ molecules.", "Our list of phases has no other structure of this formula, so none was compared.", "The gap in r²SCAN is typically 20 to 30% too narrow, by our tests."], "values": {"formation_energy_eV_per_atom": -2.603, "energy_above_hull_meV_per_atom": 158, "cohesive_energy_eV_per_atom": 4.46, "band_gap_eV": 1.97, "gap_is_direct": true, "least_direct_gap_eV": 1.97, "density_g_per_cm3": 3.0, "volume_Å3_per_atom": 16.36, "magnetic_order": "none", "dimensions_of_bonding": 3, "is_polar": false, "nearest_neighbours_Å": {"Mo–O": 1.75, "Mo–F": 1.93, "Na–O": 2.27, "K–F": 2.86}, "neighbours": {"K": "8 F at 2.86 Å and 4 O at 2.98 Å [KF₈O₄ cuboctahedron]", "Na": "2 O at 2.27 and 2.46 Å and 4 F at 2.31 Å [NaO₂F₄ octahedron, angles 81 to 99°]", "Mo": "2 O at 1.75 and 1.82 Å and 4 F at 1.93 Å [MoO₂F₄ octahedron]", "O1": "1 Mo at 1.75 Å and 1 Na at 2.27 Å", "O2": "1 Mo at 1.82 Å, 1 Na at 2.46 Å and 4 K at 2.98 Å", "F": "1 Mo at 1.93 Å, 1 Na at 2.31 Å and 2 K at 2.86 Å"}, "shortest_distances_of_other_pairs_Å": {"K–Mo": 3.59, "K–Na": 3.75}, "lowest_mixture_of_other_formulas": [{"formula": "K2MoO2F4", "space_group": "Ama2", "share_of_atoms": 0.5, "formation_energy_eV_per_atom": -2.785, "structure_is_by_analogy": true}, {"formula": "Na2MoO2F4", "space_group": "Pbcn", "share_of_atoms": 0.5, "formation_energy_eV_per_atom": -2.736, "structure_is_by_analogy": true}], "energy_above_that_mixture_meV_per_atom": 158}, "structure": {"origin_choice": 2, "cell": {"a": 5.953, "c": 8.307}, "sites": [["K", "2a", 0.75, 0.25, 0], ["Na", "2c", 0.25, 0.25, 0.2755], ["Mo", "2c", 0.25, 0.25, 0.7593], ["O", "2c", 0.25, 0.25, 0.5489], ["O", "2c", 0.25, 0.25, 0.9789], ["F", "8j", 0.0206, 0.0206, 0.7673]], "relaxed_in": "r²SCAN", "before_relaxation": {"source": "a calculated one from the Materials Project", "space_group": "P4/nmm", "origin_choice": 2, "cell": {"a": 6.077, "c": 8.464}, "sites": [["K", "2a", 0.75, 0.25, 0], ["Na", "2c", 0.25, 0.25, 0.2729], ["Mo", "2c", 0.25, 0.25, 0.7539], ["O", "2c", 0.25, 0.25, 0.5445], ["O", "2c", 0.25, 0.25, 0.9729], ["F", "8j", 0.0201, 0.0201, 0.7621]]}}, "notes_on_the_results": {"notes": ["Through its 2 O and 4 F, Na shares corners with 6 Mo. Through its 2 O and 4 F, Mo shares corners with 6 Na. That count leaves out K.", "The relaxed crystal is itself among the listed phases, one from the Materials Project, and the Materials Project or the COD lists a sample in its space group.", "No moments survive from a start with parallel spins.", "The band gap is direct, at Γ. The conduction bands are as low at Z, to within 0.01 eV."]}, "run_times": {"relaxation_and_ground_state": ["r²SCAN single point, 2 runs (18 atoms): 15 s (150 k-points) and 16 s (36 k-points, spin-polarised) on 4 vCPUs (AMD EPYC).", "r²SCAN relaxation (18 atoms, 36 k-points, 6 steps): 16 s on 4 vCPUs (AMD EPYC).", "r²SCAN single point with band energies (18 atoms, 36 k-points, bands at 65 k-points): 9 s on 16 vCPUs (AMD EPYC).", "r²SCAN single point with band energies (18 atoms, 36 k-points, bands at 19 k-points): 13 s on 4 vCPUs (AMD EPYC).", "Together these used 6.4 vCPU-minutes."]}}